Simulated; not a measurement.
{"formula": "K4Ac3PuO8", "space_group": "R-3m", "property": "orbital make-up of the electronic states", "method": {"name": "r²SCAN+U (U = 1 eV on Pu), with Löwdin's projections of the states", "program": "dft", "known_error": "We haven't tested it with a U on an f shell, and without a U another choice of orbitals often changes a share by 10 to 60% of itself, and typically moves a centre by 0.1 eV, or by 0.3 for an early metal's d and 0.7 for a metal's p."}, "notes": ["The DFT code projects the states on free atoms' orbitals, made orthogonal by Löwdin's method, and our own script averages over energy, so counts and shares are approximate.", "A shell's centre is the mean energy of the middle 80% of its filled states, over all its element's atoms, and its marks are the means around their 10% and 90% points. Its count includes its share of the bonds, so a formally empty shell has one too.", "What a shell has below the lowest energy that is counted, as in the 2s bands of N, O and F, is left out, so its count can be short.", "Energies are from the valence-band top, and states are counted down to −12 eV, or −17 for K 3p. A shell may have gaps between its marks, so its centre is a mean and needn't be a level. Weight in a distant band can pull a mark far out, and the centre too.", "The U lowers the filled states of the shell that it acts on and raises the empty ones, so these figures depend on its size.", "In reality the 5f states of Pu are much changed by spin–orbit coupling and by correlation, which are left out, so their figures are only a rough guide.", "The shares of the highest filled and the lowest empty state are means over any states that are degenerate with them. Those within 0.3 eV can differ, since a flatter band nearby can outweigh that state.", "The d shells of Ac and Pu are wide enough to take in part of the neighbours' states, so their weight in the filled states can be too high.", "The f shell of Ac is empty in the free atom, so its count is mixed in from other states, and its weight in the filled states depends much on the projection.", "The remaining notes are on the crystal's structure and ground state.", "With spin–orbit coupling a gap in r²SCAN+U is usually too narrow, so it needn't be nearer the real one than the gap without.", "r²SCAN+U can choose the wrong magnetic order, or give one to a crystal that really has none."], "caution": "Some of these results are doubtful; see the notes after them.", "values": {"filled_shells": {"K 3p": {"electrons_per_atom": 5.9, "centre_eV": -14.77, "lower_mark_eV": -15.3, "upper_mark_eV": -14.5}, "Ac 6d": {"electrons_per_atom": 1.1, "centre_eV": -3.58, "lower_mark_eV": -4.2, "upper_mark_eV": -2.7}, "Ac 5f": {"electrons_per_atom": 0.4, "centre_eV": -3.03, "lower_mark_eV": -4.0, "upper_mark_eV": -2.4}, "Pu 6d": {"electrons_per_atom": 1.2, "centre_eV": -3.59, "lower_mark_eV": -4.2, "upper_mark_eV": -2.6}, "Pu 5f": {"electrons_per_atom": 5.2, "centre_eV": -0.58, "lower_mark_eV": -2.6, "upper_mark_eV": 0.0}, "O 2p": {"electrons_per_atom": 4.8, "centre_eV": -3.17, "lower_mark_eV": -4.0, "upper_mark_eV": -2.4}}, "shares_within_0.3_eV_of_the_valence_band_top_percent": {"Pu 5f": 92, "O 2p": 5, "Ac 6d": 1, "the rest": 1}, "shares_within_0.3_eV_of_the_conduction_band_bottom_percent": {"Pu 5f": 29, "Ac 6d": 8, "O 2p": 5, "Pu 6d": 1, "Ac 5f": 1, "the rest": 56}, "shares_of_the_highest_filled_state_percent": {"Pu 5f": 92, "O 2p": 7, "Ac 5f": 1, "the rest": 1}, "shares_of_the_lowest_empty_state_percent": {"Ac 6d": 5, "O 2p": 4, "Pu 6d": 1, "the rest": 89}, "other_spins_edge_below_the_valence_band_top_eV": 2.08, "other_spins_edge_above_the_conduction_band_bottom_eV": 0.1, "top_and_bottom_have_opposite_spins": false}, "structure": {"cell": {"a": 7.588, "c": 18.751}, "sites": [["K", "3a", 0, 0, 0], ["K", "9e", 0.5, 0, 0], ["Ac", "9d", 0.5, 0, 0.5], ["Pu", "3b", 0, 0, 0.5], ["O", "6c", 0, 0, 0.233], ["O", "18h", 0.1607, 0.8393, 0.5649]], "relaxed_in": "r²SCAN+U (U = 1 eV on Pu)", "starting_structure": "a calculated one from the Alexandria database"}, "ground_state": {"method": "r²SCAN+U", "program": "dft", "energy_above_hull_meV_per_atom": 15, "magnetic_order": "ferromagnetic", "kind_of_order_is_decided_in_this_method": false}, "notes_on_the_results": {"notes": ["The highest energy at which K 3p holds most of the states is −14.49 eV, with no empty range between that and the next filled states.", "The rest of the states lies in shells that aren't named, such as most elements' outer s, or in no orbital, as between the atoms. At the conduction-band bottom it is so large that the named shells are a poor description. Most metals' empty p shells aren't projected on, so their neighbours' counts and shares take in part of that weight.", "The remaining notes are on the crystal's structure and ground state.", "The ground state's moments on plutonium are the spins alone, without the orbital moments that spin–orbit coupling brings. The real moments on plutonium, and their order, may be quite different, or they may vanish.", "The magnetic order is undecided, since the lowest states are too close to rank with confidence. The spins lie 7.6 Å or more apart and hardly couple, so they would be paramagnetic at all but the lowest temperatures.", "The gap depends on the order: in r²SCAN+U and on the same k-points, another state, with opposed spins and no net moment, has a gap that is 0.06 eV wider.", "An order of the f orbitals shifts atoms by up to 0.01 Å, which is averaged out in the structure that is given.", "The electrons with a U may settle in several states, and this is the lowest that a search found in this cell."]}, "run_times": {"this_property": ["r²SCAN+U single point with density of states (16 atoms, 100 k-points, 1,089-point k-mesh for the density of states, spin-polarised): 8.1 min on 16 vCPUs (Intel Xeon)."]}}